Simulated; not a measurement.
{"formula": "YOF", "space_group": "P2_1/c", "property": "relaxed structure and formation energy", "method": {"name": "r²SCAN", "program": "dft", "known_error": "On oxides and halides in our tests, it missed measured formation enthalpies by 0.07 eV per atom and volumes by 1% on average. Its competing phases and elements may have used one too. Put on one zero, their energies agreed within 0.13 meV per atom in nine of ten, but about one magnetic run in fifty ended in another state."}, "notes": ["A learned potential took the relaxation's first steps, and DFT finished it. No distortion of lower symmetry was looked for, except any that an order of spins or orbitals brings, so the crystal may be unstable against one.", "The hull is built from a list of measured and predicted phases of these elements, in the same method. Most of those were relaxed by a learned potential and then loosely by DFT, which in a few left the potential's cell as it was.", "In our tests the cohesive energies of 22 transition metals missed by 0.4 eV per atom on average, and a compound carries its elements' errors in proportion.", "The formation energy is relative to hcp Y (ferromagnetic in r²SCAN, unlike the real metal; the moments lower that metal by about 40 meV per Y atom), O₂ molecules and F₂ molecules.", "The gap in r²SCAN is typically 20 to 30% too narrow, by our tests."], "structure": {"cell": {"a": 5.607, "b": 5.502, "c": 5.596, "beta": 99.7}, "sites": [["Y", "4e", 0.1953, 0.0245, 0.2863], ["O", "4e", 0.036, 0.7478, 0.51], ["F", "4e", 0.4468, 0.1868, 0.6422]], "relaxed_in": "r²SCAN", "before_relaxation": {"source": "a calculated one from the Alexandria database", "space_group": "P2_1/c", "cell": {"a": 5.672, "b": 5.55, "c": 5.656, "beta": 99.78}, "sites": [["Y", "4e", 0.1947, 0.024, 0.2865], ["O", "4e", 0.0346, 0.7477, 0.5097], ["F", "4e", 0.4476, 0.1874, 0.6423]]}}, "values": {"formation_energy_eV_per_atom": -4.203, "energy_above_hull_meV_per_atom": 6, "cohesive_energy_eV_per_atom": 6.82, "band_gap_eV": 5.61, "gap_is_direct": false, "least_direct_gap_eV": 5.74, "density_g_per_cm3": 4.84, "volume_Å3_per_atom": 14.18, "magnetic_order": "none", "dimensions_of_bonding": 3, "is_polar": false, "nearest_neighbours_Å": {"Y–O": 2.23, "Y–F": 2.3}, "neighbours": {"Y": "4 O (1 at 2.23, 2 at 2.25 and 1 at 2.28 Å) and 3 F (1 at 2.30, 1 at 2.35 and 1 at 2.41 Å)", "O": "4 Y (1 at 2.23, 2 at 2.25 and 1 at 2.28 Å)", "F": "3 Y (1 at 2.30, 1 at 2.35 and 1 at 2.41 Å)"}, "shortest_distances_of_other_pairs_Å": {"Y–Y": 3.5}, "lowest_mixture_of_other_formulas": [{"formula": "Y7O6F9", "space_group": "C2", "share_of_atoms": 0.815, "formation_energy_eV_per_atom": -4.252, "structure_is_from": "the Materials Project"}, {"formula": "Y2O3", "space_group": "Ia-3", "share_of_atoms": 0.185, "formation_energy_eV_per_atom": -3.871, "structure_is_from": "the Materials Project"}], "energy_above_that_mixture_meV_per_atom": -22}, "measured": ["Measured on YOF (R-3m): band gap 7.2 eV (powder).", "Measured on YOF (rhombohedral, R-3m): density 5.23 g/cm³ (powder, X-ray density, X-ray diffraction).", "Measured on YOF (phase not stated): density 5.18 g/cm³.", "Measured on YOF (R-3m): formation enthalpy -1235 kJ/mol, or -4.266 eV/atom (powder, 298 K, oxide melt drop solution calorimetry).", "Measured on YOF (R-3m): formation enthalpy -1235 kJ/mol (powder, 298 K, oxide melt drop solution calorimetry).", "Measured on YOF (R-3m): volume 13.10 Å³/atom (diffraction)."], "notes_on_the_results": {"notes": ["Through its 4 O and 3 F, Y shares edges with 7 Y, and corners with 4 Y.", "The crystal lies 6 meV per atom above another structure of this formula, a measured one (COD 2106385) in space group R-3m. That structure has a formation energy of −4.209 eV per atom and 13.1 Å³ per atom, and is listed with 6 atoms in its primitive cell. On its own mesh of k-points, that structure's gap is 5.6 eV in r²SCAN.", "The relaxed crystal is itself among the listed phases, one built by analogy with a form of TmOF.", "No moments survive from a start with parallel spins.", "The band gap is indirect, from the zone-boundary point k = (0, 0, 0.5) to Γ. The least direct gap lies at Γ. Here k is in the reciprocal axes of the conventional cell."]}, "run_times": {"relaxation_and_ground_state": ["The learned potential PET-MAD, first guess at the structure, which DFT may not use (12 atoms): 9 s on 4 vCPUs (AMD EPYC).", "r²SCAN single point, 2 runs (12 atoms): 8 s (60 k-points, spin-polarised) and 11 s (224 k-points) on 4 vCPUs (AMD EPYC).", "r²SCAN relaxation (12 atoms, 60 k-points, 5 steps): 8 s on 4 vCPUs (AMD EPYC).", "r²SCAN single point with band energies (12 atoms, 60 k-points, bands at 97 k-points): 6 s on 16 vCPUs (AMD EPYC).", "r²SCAN single point with band energies (12 atoms, 60 k-points, bands at 16 k-points): 6 s on 4 vCPUs (AMD EPYC).", "Together these used 4.4 vCPU-minutes."]}}